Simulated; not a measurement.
{"formula": "KNaGdTaO5", "space_group": "P4/nmm", "property": "Bader charges", "method": {"name": "r²SCAN, with Bader's analysis of the density", "program": "our DFT code", "known_error": "In our tests on over 100 crystals, our DFT code's and VASP's mean charges of an element differed by 0.01 e in the median, and by about 0.3 e at most, in perchlorates, where our DFT code's match a calculation with all the electrons."}, "notes": ["Sites are numbered by element in the order of the structure's list, and are given only where an element's atoms differ by 0.05 e or more.", "A Bader charge is not an oxidation state: in a salt it's usually smaller, and in an alloy it also counts how the atoms share the space.", "Our own script averages the atoms' charges, and gives any maximum of the density on a bond between two like atoms of a non-metal or metalloid to those atoms.", "The values leave out spin–orbit coupling.", "The remaining notes are on the crystal's structure and ground state.", "In a wide-gap oxide of Ti, V, Nb, Ta, Mo or W, the gap in r²SCAN is typically 0 to 15% below the measured edge of absorption, by our tests.", "r²SCAN can choose the wrong magnetic order, or give one to a crystal that really has none."], "caution": "The crystal's structure or ground state is in some doubt; see the notes after the results.", "structure": {"origin_choice": 2, "cell": {"a": 5.666, "c": 8.215}, "sites": [["K", "2a", 0.75, 0.25, 0], ["Na", "2c", 0.25, 0.25, 0.2413], ["Gd", "2b", 0.75, 0.25, 0.5], ["Ta", "2c", 0.25, 0.25, 0.7394], ["O", "2c", 0.25, 0.25, 0.9641], ["O", "8j", 0.018, 0.018, 0.6677]], "relaxed_in": "r²SCAN", "starting_structure": "a calculated one from the Materials Project"}, "values": {"mean_charges_e": {"K": 0.85, "Na": 0.87, "Gd": 2.2, "Ta": 2.83, "O": -1.35}, "charges_of_unlike_sites_e": {"O1": -1.31, "O2": -1.36}, "mean_basin_volumes_Å3": {"K": 19.9, "Na": 8.0, "Gd": 14.3, "Ta": 10.4, "O": 15.9}}, "ground_state": {"method": "r²SCAN", "program": "our DFT code", "energy_above_hull_meV_per_atom": 0, "magnetic_order": "ferromagnetic", "kind_of_order_is_decided_in_this_method": false}, "notes_on_the_results": {"notes": ["The remaining notes are on the crystal's structure and ground state.", "The magnetic order is undecided, since the lowest states are too close to rank with confidence.", "The gap depends on the order: in r²SCAN and on the same k-points, another state, with opposed spins and no net moment, has a gap that is 0.31 eV wider."]}, "run_times": {"this_property": ["Our DFT code, r²SCAN single point with Bader charges (18 atoms, 150 k-points, spin-polarised): 54 s on 4 vCPUs (AMD EPYC)."]}}